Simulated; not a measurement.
{"property": "binding energies and charge levels of a defect pair", "host": "wurtzite AlN", "formula": "AlN", "space_group": "P6_3mc", "defect": "Be on a site of Al next to Zn on a site of Al", "symbol": "Be_Al–Zn_Al", "method": "The defects' values and the gaps are calculated by DFT, and not measured. The main ones are the hybrid HSE06's, with PBE0's and r²SCAN's beside them where those were obtained. The program is the DFT code (and for some runs version 0.2.0), a plane-wave PAW code, at 420 eV, with one mean-value k-point in each supercell. In every functional the cell is held at r²SCAN's lattice, and the host's sites and the distances between them are r²SCAN's. At each charge r²SCAN relaxed many starts in the small cell (sites, bonds made or broken, spins and random moves), and the best of those in the main cell. HSE06 then relaxed the best few at the charges that might be stable, with further starts where a carrier might settle on one atom. PBE0, whose gap is wider, relaxed HSE06's lowest states again. Charged cells have Kumagai and Oba's correction (Phys. Rev. B 89, 195205), by our own code, with the static permittivity. Band edges are the perfect crystal's in the same functional, a hybrid's from a coarse mesh plus r²SCAN's change to a fine one, and they aren't shifted to the measured gap. As a check of the size, r²SCAN's lowest structures were relaxed again in the large cell. There is no spin–orbit coupling, dispersion term or vibrational energy. Each run's spin is collinear and fixed. Open shells with no net spin were tried only on dangling bonds in a covalent crystal, or where some moments had turned over by themselves. Holes on separate anions were mostly tried only with parallel spins, so their net spin is undecided.", "known_error": "Against 60 measured levels of pairs, most of them in Si and none a deep one in an oxide, this method's HSE06 missed by 0.09 eV on average and by at most 0.42, so close levels or spins may be in the wrong order, and 14 of the 60 came out metastable or at or beyond a band's edge. Against 18 measured binding energies HSE06 missed by 0.21 eV on average and by at most 0.74, nearly always binding too strongly. Other functionals' values weren't checked against measurements. Levels in wide-gap oxides and nitrides are probably less sure, since they move with the share of exact exchange. The large cell moved about 95% of r²SCAN's levels and bindings by 0.09 eV or less, though it tends to move a layered host's further. Searching 61 defects again, with three times the random moves, found a lower state in HSE06 for 5 of them, by 0.2 to 0.5 eV, and at 7 of 183 stable charges.", "definitions": "The two parts are nearest neighbours of their kinds of site, and an interstitial lies beside its partner or on an atom beside it. A binding energy is the separate parts' energy less the pair's, so it's positive where they attract. At a fixed charge the parts share it in the cheapest way that their counted states allow, which may leave a hole (h⁺) or an electron (e⁻) to the crystal. At a given Fermi level each has its own stable charge, and electrons come and go at that level. A neutral defect is the lowest of its neutral state and its charged ones with their carriers given to the crystal, at the band's edge or self-trapped. Each charge has the lowest sites, shape and spin that were found for it, so a level may join states on unlike sites. Levels are thermodynamic. Stable charges, structures and unlabelled values are HSE06's. A level at or just beyond an edge is of a localised state, and may lie inside the real gap, above all where HSE06's is too narrow. Another functional's values are for the same charges, from its own valence band, and may lie outside its own gap. They're left out where no such state was obtained in it, or its lowest isn't counted. A state isn't counted if a carrier has over 30% of its weight spread on the far half of the atoms, so shallow, hydrogen-like levels are missing, and such a donor or acceptor shows as charged across the gap. Nor is one in which the host breaks down at an extreme charge, by joining its anions with more holes than the parts bring or by further atoms leaving their sites, though most that have a milder charge's shape do count, as do most pairs with v_O at +2. Such states weren't searched in full. A state's energy is its cell's less the perfect cell's, with its electrons exchanged at the valence band's top and no reservoir for its atoms. Its nearest atoms are in Å from its middle. An atom's moment is the spin in its share of the cell, which can be a neighbour's dangling bond's. A small v is a vacancy.", "notes_with_values_in_HSE06_unless_they_name_another_method": ["Some of these results are doubtful; see the notes after them."], "band_gap_eV": {"HSE06": 5.6, "PBE0": 6.32, "r2SCAN": 4.88}, "binding_energies": {"at_fixed_charge": [{"reaction": "Be_Al(0) + Zn_Al(+1) → Be_Al–Zn_Al(+1)", "binding_eV": {"HSE06": 0.17, "PBE0": 0.17, "r2SCAN": 0.12, "r2SCAN_in_the_large_cell": 0.11}}, {"reaction": "Be_Al(0) + Zn_Al(0) → Be_Al–Zn_Al(0)", "binding_eV": {"HSE06": 0.16, "PBE0": 0.17, "r2SCAN": 0.12, "r2SCAN_in_the_large_cell": 0.11}}, {"reaction": "Be_Al(0) + Zn_Al(-1) → Be_Al–Zn_Al(-1)", "binding_eV": {"HSE06": 0.21, "PBE0": 0.21, "r2SCAN": 0.29, "r2SCAN_in_the_large_cell": 0.3}}, {"reaction": "Be_Al(-1) + Zn_Al(-1) → Be_Al–Zn_Al(-2)", "binding_eV": {"HSE06": -0.53, "PBE0": -0.53, "r2SCAN": -0.52, "r2SCAN_in_the_large_cell": -0.52}}], "by_fermi_level_in_HSE06": [{"fermi_level": "the valence band's top", "reaction": "Be_Al(0) + Zn_Al(+1) → Be_Al–Zn_Al(+1)", "doubt": "Undecided, since in HSE06 it would move by +1.4 eV with the rearranged states that aren't counted.", "binding_eV": {"HSE06": 0.17}}, {"fermi_level": "mid-gap", "reaction": "Be_Al(-1) + Zn_Al(-1) → Be_Al–Zn_Al(-2)", "binding_eV": {"HSE06": -0.53}}, {"fermi_level": "the conduction band's bottom", "reaction": "Be_Al(-1) + Zn_Al(-1) → Be_Al–Zn_Al(-2)", "binding_eV": {"HSE06": -0.53}}], "between_neutral_defects_in_HSE06": {"binding_eV": {"HSE06": 0.16}, "with_their_carriers_in_the_crystal": []}, "further_apart_in_r2SCAN": {"charge": -2, "about": "Some pairings beyond nearest neighbours, on the nearest pair's kinds of site, each relaxed once at its spin, with no search. A negative energy means that it's bound more strongly.", "pairings": [{"sites_apart_Å": 4.37, "energy_above_the_nearest_pair_eV": {"r2SCAN": -0.17}}, {"sites_apart_Å": 4.37, "energy_above_the_nearest_pair_eV": {"r2SCAN": -0.15}}]}}, "stable_charges_in_HSE06": [1, 0, -1, -2], "charge_transition_levels": [{"transition": "(+1/0)", "above_valence_band_eV": {"HSE06": 0.13, "PBE0": 0.49, "r2SCAN": -0.14, "r2SCAN_in_the_large_cell": -0.15}, "below_conduction_band_in_HSE06_eV": 5.46}, {"transition": "(0/-1)", "above_valence_band_eV": {"HSE06": 0.85, "PBE0": 1.23, "r2SCAN": 0.38, "r2SCAN_in_the_large_cell": 0.37}, "below_conduction_band_in_HSE06_eV": 4.75}, {"transition": "(-1/-2)", "above_valence_band_eV": {"HSE06": 1.76, "PBE0": 2.13, "r2SCAN": 1.34, "r2SCAN_in_the_large_cell": 1.33}, "below_conduction_band_in_HSE06_eV": 3.84}], "parts_alone": {"Be_Al": {"stable_charges_in_HSE06": [0, -1], "charge_transition_levels": [{"transition": "(0/-1)", "above_valence_band_eV": {"HSE06": 1.01, "PBE0": 1.39, "r2SCAN": 0.52, "r2SCAN_in_the_large_cell": 0.52}, "below_conduction_band_in_HSE06_eV": 4.58}]}, "Zn_Al": {"stable_charges_in_HSE06": [1, 0, -1], "charge_transition_levels": [{"transition": "(+1/0)", "above_valence_band_eV": {"HSE06": 0.13, "PBE0": 0.48, "r2SCAN": -0.14, "r2SCAN_in_the_large_cell": -0.15}, "below_conduction_band_in_HSE06_eV": 5.47}, {"transition": "(0/-1)", "above_valence_band_eV": {"HSE06": 0.9, "PBE0": 1.27, "r2SCAN": 0.55, "r2SCAN_in_the_large_cell": 0.56}, "below_conduction_band_in_HSE06_eV": 4.7}]}}, "states": [{"method": "HSE06", "charge": 2, "stable_for_fermi_levels_eV": null, "net_spin_μB": 4, "structure": "One Be lies 0.42 Å from a 4-fold site of Al, with 3 N at 1.67 to 1.73 Å. One Zn lies on a 4-fold site of Al, with 4 N at 2.00 to 2.04 Å. Those two atoms are 3.16 Å apart. Its largest moments, in μB, are 0.76 on N, 0.61 on N, 0.51 on N, 0.50 on N, 0.49 on N and 0.17 on Zn.", "energy_eV": {"HSE06": -2327.288}, "of_which_Kumagai_Oba_correction_eV": 0.699}, {"method": "HSE06", "charge": 1, "stable_for_fermi_levels_eV": [0.0, 0.13], "net_spin_μB": 1, "structure": "One Be lies 0.40 Å from a 4-fold site of Al, with 3 N at 1.69 to 1.76 Å. One Zn lies on a 4-fold site of Al, with 4 N at 1.91 to 2.20 Å. Those two atoms are 2.97 Å apart. Its largest moments, in μB, are -0.74 on N, 0.62 on N, 0.56 on N, 0.18 on N, 0.14 on N and 0.11 on Zn. With opposed moments it may be a broken-symmetry stand-in, in which case the true spin state and the gaps to other spins may differ.", "energy_eV": {"HSE06": -2327.773}, "of_which_Kumagai_Oba_correction_eV": 0.16, "nearest_atoms": ["Be 0.85 0.50 1.11", "Zn -0.85 -0.50 -1.11", "N 0.79 2.18 0.93", "N 2.28 -0.40 0.93", "N -0.67 -0.38 1.08", "N -0.73 -2.34 -1.60", "N -2.39 0.54 -1.59", "N 0.91 0.53 -1.64", "N 0.78 0.46 3.63"], "next_state_found": {"method": "HSE06", "higher_by_eV": {"HSE06": 0.03}, "net_spin_μB": 1, "structure": "One Be lies 0.40 Å from a 4-fold site of Al, with 3 N at 1.68 to 1.72 Å. One Zn lies on a 4-fold site of Al, with 4 N at 1.91 to 2.16 Å. Those two atoms are 2.89 Å apart. Its largest moments, in μB, are -0.78 on N, 0.61 on N, 0.56 on N, 0.20 on N, 0.13 on N and 0.11 on Zn. With opposed moments it may be a broken-symmetry stand-in, in which case the true spin state and the gaps to other spins may differ."}}, {"method": "HSE06", "charge": 0, "stable_for_fermi_levels_eV": [0.13, 0.85], "net_spin_μB": 0, "structure": "One Be lies 0.43 Å from a 4-fold site of Al, with 3 N at 1.70 to 1.75 Å. One Zn lies on a 4-fold site of Al, with 4 N at 1.96 to 2.28 Å. Those two atoms are 2.90 Å apart. Its largest moments, in μB, are -0.74 on N and 0.65 on N. With opposed moments it may be a broken-symmetry stand-in, in which case the true spin state and the gaps to other spins may differ.", "energy_eV": {"HSE06": -2327.639}, "of_which_Kumagai_Oba_correction_eV": 0, "nearest_atoms": ["Be 0.81 0.47 1.11", "Zn -0.81 -0.47 -1.11", "N 2.24 -0.42 0.96", "N 0.75 2.16 0.96", "N -0.71 -0.41 1.17", "N -2.46 0.49 -1.55", "N 0.85 0.49 -1.56", "N -0.81 -2.38 -1.56", "N 0.74 0.43 3.67"], "next_state_found": {"method": "HSE06", "higher_by_eV": {"HSE06": 0.06}, "net_spin_μB": 2, "structure": "One Be lies 0.45 Å from a 4-fold site of Al, with 3 N at 1.70 to 1.75 Å. One Zn lies on a 4-fold site of Al, with 4 N at 1.96 to 2.25 Å. Those two atoms are 2.88 Å apart. Its largest moments, in μB, are 0.77 on N and 0.68 on N."}}, {"method": "HSE06", "charge": -1, "stable_for_fermi_levels_eV": [0.85, 1.76], "net_spin_μB": 1, "structure": "One Be lies on a 4-fold site of Al, with 4 N at 1.80 to 1.84 Å. One Zn lies on a 4-fold site of Al, with 4 N at 1.96 to 2.24 Å. Those two atoms are 3.19 Å apart. Its largest moments, in μB, are 0.65 on N.", "energy_eV": {"HSE06": -2326.787}, "of_which_Kumagai_Oba_correction_eV": 0.229, "nearest_atoms": ["Be 0.00 0.92 1.31", "Zn 0.00 -0.92 -1.31", "N -1.50 1.72 0.73", "N 1.51 1.72 0.73", "N 0.00 -0.85 0.93", "N 0.00 0.84 3.15", "N 0.00 0.97 -1.84", "N -1.64 -1.90 -1.81", "N 1.64 -1.90 -1.81"], "next_state_found": {"method": "HSE06", "higher_by_eV": {"HSE06": 0.06}, "net_spin_μB": 1, "structure": "One Zn lies on a 4-fold site of Al, with 4 N at 1.96 to 2.24 Å. One Be lies on a 4-fold site of Al, with 4 N at 1.80 to 1.84 Å. Those two atoms are 3.22 Å apart. Its largest moments, in μB, are 0.67 on N."}}, {"method": "HSE06", "charge": -2, "stable_for_fermi_levels_eV": [1.76, 5.6], "net_spin_μB": 0, "structure": "One Be lies on a 4-fold site of Al, with 4 N at 1.75 to 1.86 Å. One Zn lies on a 4-fold site of Al, with 4 N at 2.01 to 2.05 Å. Those two atoms are 3.01 Å apart.", "energy_eV": {"HSE06": -2325.03}, "of_which_Kumagai_Oba_correction_eV": 0.867, "nearest_atoms": ["Be 0.00 0.87 1.23", "Zn 0.00 -0.87 -1.23", "N 0.00 -0.82 0.78", "N 0.00 0.91 3.07", "N 1.51 1.76 0.62", "N -1.51 1.77 0.62", "N 0.00 1.01 -1.96", "N -1.65 -1.85 -1.94", "N 1.65 -1.85 -1.94"], "next_state_found": {"method": "HSE06", "higher_by_eV": {"HSE06": 0.05}, "net_spin_μB": 0, "structure": "One Be lies on a 4-fold site of Al, with 4 N at 1.74 to 1.87 Å. One Zn lies on a 4-fold site of Al, with 4 N at 1.99 to 2.07 Å. Those two atoms are 3.00 Å apart."}}], "search": {"charges_tried": [-4, -3, -2, -1, 0, 1, 2, 3, 4], "r2SCAN_relaxations_in_the_small_cell": 519, "r2SCAN_relaxations_in_the_main_cell": 58, "HSE06_relaxations": 43}, "host_crystal": {"lattice": "relaxed in r²SCAN", "primitive_cell_Å": ["3.1066 0.0000 0.0000", "-1.5533 2.6904 0.0000", "0.0000 0.0000 4.9785"], "atoms_Å": ["Al 0.0000 1.7936 0.0010", "Al 1.5533 0.8968 2.4902", "N 0.0000 1.7936 1.9008", "N 1.5533 0.8968 4.3900"], "static_permittivity_in_r2SCAN_xx_yy_zz": [7.7, 7.7, 9.1], "supercells": {"small": {"atoms": 72, "nearest_image_Å": 9.6}, "main": {"atoms": 160, "nearest_image_Å": 12.4, "matrix": [[-4, 0, 0], [1, -2, 2], [2, 5, 0]], "k_point": [0.188, 0.145, 0.25]}, "large": {"atoms": 320, "nearest_image_Å": 15.9}}}, "notes_on_the_results": {"notes_with_values_in_HSE06_unless_they_name_another_method": ["Be_Al–Zn_Al(+1) has another spin within 0.1 eV, so its spin is undecided.", "Be_Al–Zn_Al(0) has another spin within 0.1 eV, so its spin is undecided.", "Be_Al–Zn_Al(+2) has a state in which atoms of the host have joined or left their sites to take the further holes, which isn't counted. It would lie under the less positive charges for a Fermi level below 0.50 eV.", "Be_Al–Zn_Al(+3) has a state in which atoms of the host have joined or left their sites to take the further holes, which isn't counted. It would lie under the less positive charges for a Fermi level below 0.51 eV.", "Be_Al–Zn_Al(+4) has a state in which atoms of the host have joined or left their sites to take the further holes, which isn't counted. It would lie under the less positive charges for a Fermi level below 0.22 eV."]}, "run_times": ["search of many r²SCAN relaxations, four at a time, in the small cell, 13 runs (72 atoms): 424 to 1,003 s each on 16 vCPUs (AMD EPYC, Intel Xeon).", "r²SCAN relaxation, in the main cell, 62 runs: 20 to 597 s each on 8 vCPUs (AMD EPYC, Intel Xeon).", "HSE06 band edges, in the primitive cell (4 atoms): 8 s on 32 vCPUs (AMD EPYC).", "r²SCAN band edges, in the primitive cell, 2 runs (4 atoms): 6 to 10 s each on 32 vCPUs (AMD EPYC).", "HSE06 relaxation, in the main cell, 43 runs: 5 to 15 s each on one H100.", "r²SCAN relaxation, in the large cell: 29 s on 32 vCPUs (AMD EPYC).", "r²SCAN relaxation, in the large cell, 4 runs: 4 to 7 s each on one H100.", "PBE0 relaxation, in the main cell, 5 runs: 4 to 9 s each on one H100.", "PBE0 band edges, in the primitive cell (4 atoms): 9 s on 32 vCPUs (AMD EPYC)."]}